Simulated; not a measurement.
{"formula": "TiV3N4", "space_group": "Pm-3m", "property": "Raman spectrum", "method": {"name": "harmonic modes at Γ, from force constants by displacements in r²SCAN", "program": "The DFT code, with our own scripts for the modes and their symmetries", "known_error": "In our tests on 8 metals, half of 23 measured Raman lines were met within 2.1%, but three were 13 to 15% off."}, "notes": ["The magnetic order has less symmetry than the atoms, and the modes are averaged over its domains, so any splitting that it causes is left out.", "Scattering by magnons is left out.", "The k-points can move a metal's low modes far: in our tests a denser mesh raised one by half in one metal, and made a large imaginary one real in another.", "The remaining notes are on the crystal's structure and ground state.", "r²SCAN can give a metal moments that are too large, or that the real one lacks, and can choose the wrong order."], "caution": "Some of these results are doubtful; see the notes after them.", "structure": {"cell": {"a": 4.18}, "sites": [["Ti", "1a", 0, 0, 0], ["V", "3c", 0, 0.5, 0.5], ["N", "1b", 0.5, 0.5, 0.5], ["N", "3d", 0.5, 0, 0]], "relaxed_in": "r²SCAN", "starting_structure": "an ordered model of a disordered alloy, made by putting other elements into a structure from the Materials Project or the Crystallography Open Database and relaxing it with the learned potential PET-OMat"}, "values": {"lines_allowed_by_symmetry": 0, "strongest_line_cm-1": null, "strongest_line_percent_of_area": null, "strongest_line_efficiency_1e-9_per_cm_per_sr": 0, "total_efficiency_1e-9_per_cm_per_sr": 0, "lines": [], "optical_modes_by_where_symmetry_allows_them": {"infrared": "5T1u", "neither Raman nor infrared": "2T2u"}}, "ground_state": {"method": "r²SCAN", "program": "dft", "energy_above_hull_meV_per_atom": 70, "magnetic_order": "antiferromagnetic"}, "notes_on_the_results": {"notes": ["There is no first-order Raman line. Weaker scattering by pairs of phonons isn't calculated.", "Its harmonic spectrum, by frozen waves, has a mode of 163i cm⁻¹ at M, so the crystal may distort at 0 K, and all of this is for the undistorted structure. r²SCAN can invent an imaginary mode in a magnetic metal: in our test it gave a stable ferromagnet (hcp Co) a large one, in two programs.", "The remaining notes are on the crystal's structure and ground state.", "In its magnetic order, a distortion strains the crystal by up to 0.5%, which is averaged out in the structure that is given."]}, "run_times": {"this_property": ["r²SCAN finite-difference Γ-point phonons with their ground state (16 atoms, 676 k-points, spin-polarised): 14 min on 16 vCPUs (AMD EPYC)."]}}